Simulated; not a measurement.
{"formula": "Sc2Rh5AlB2", "space_group": "P4/mbm", "property": "surface energy and work function", "of": {"face": "(2 1 0)", "terminations": ["Sc, with Sc at 0.62 Å and Rh3Al at 0.73 Å beneath it as cut", "Rh2B2, with Rh at 0.24 Å beneath it as cut"]}, "method": {"name": "r²SCAN on a slab", "program": "dft", "known_error": "In our r²SCAN tests, work functions were 0.2 eV too low on average and up to 0.7 (37 faces of 16 crystals), and five elements' mean surface energies within 21% of measurement; compounds' are untested."}, "notes": ["The surface stress is rough: in our test on one face of a metal, it went from 0.8 to 1.9 N/m with the mesh and the thickness.", "The cut breaks 22.2 Sc–Rh (2.75 to 2.92 Å), 12.7 Rh–Rh (2.71 to 2.99 Å), 9.5 Rh–Al (2.60 Å), 9.5 Sc–B (2.63 to 2.82 Å) and 6.3 Rh–B (2.18 to 2.23 Å) bonds per nm², for the two new faces together.", "The slab's two sides differ, so its energy and stress are their means, and any pair of numbers is in the order of the terminations.", "The slab is bare and stoichiometric. A learned potential (PET-OMat) chose its cut and starting positions, from which r²SCAN relaxed it, with its middle held. A reconstruction may have been missed, and no other thickness was tried."], "values": {"mean_surface_energy_J_per_m2": 2.42, "work_function_eV": [4.03, 4.77], "mean_tensile_surface_stress_averaged_over_directions_N_per_m": 1.5, "outer_atoms_move_out_from_slab_middle_A": [{"Sc": -0.26}, {"B": {"least": -0.38, "greatest": -0.25}, "Rh": -0.15}]}, "structure": {"cell": {"a": 9.282, "c": 3.036}, "sites": [["Sc", "4g", 0.1751, 0.6751, 0], ["Rh", "2c", 0, 0.5, 0.5], ["Rh", "8j", 0.0707, 0.2163, 0.5], ["Al", "2a", 0, 0, 0], ["B", "4g", 0.3757, 0.8757, 0]], "relaxed_in": "r²SCAN", "starting_structure": "a calculated one from the Materials Cloud three-dimensional crystals database, as copied in the data set Massive Atomic Diversity", "slab": {"atoms": 60, "thickness_A": 12.5, "surface_cell": {"a": 3.04, "b": 20.76, "gamma": 90.0}}}, "ground_state": {"method": "r²SCAN", "program": "dft", "energy_above_hull_meV_per_atom": 0, "magnetic_order": "none"}, "notes_on_the_results": {"notes": ["Another cut of this face gives 2.46 J/m², as the mean of its two sides."]}, "run_times": {"this_property": ["The learned potential PET-OMat, first guess at the structure, which DFT may not use (20 atoms): 8 s on 4 vCPUs (Intel Xeon).", "The learned potential PET-OMat, screening and relaxations of candidate slabs, 4 runs (at most 112 atoms): from 71 s (1 face) to 1.9 min (9 faces) on 16 vCPUs (AMD EPYC), summing to 6.0 min.", "r²SCAN relaxation in a fixed cell, 5 runs (cell with vacuum): from 37 s (40 atoms, 36 k-points, 5 steps) to 6.3 min (60 atoms, 24 k-points, 6 steps) on 16 vCPUs, summing to 15 min.", "r²SCAN single point, 8 runs: from 28 s (20 atoms, 756 k-points) to 5.2 min (60 atoms, 54 k-points, cell with vacuum) on 16 vCPUs, summing to 14 min.", "Together these used 9.2 vCPU-hours.", "These runs were for 5 cuts of its faces together."]}}